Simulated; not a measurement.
{"series": "Fluorite oxides with 3 Sc on cation sites and 3 V on cation sites, in a cell of 32 formula units, stress-free", "what_changes": "the host", "about": "These values are gathered from the members' own records, and the series may have further members that aren't given here. A pair of members is compared in the methods that have both. The methods disagree on it if two put it in opposite orders, each by more than any stated margin, and it's otherwise too close to tell if one is within that margin. Signs are counted likewise. A percentage is null where the mean size is within the margin. Agreement between methods doesn't show that they're right.", "quantities": [{"quantity": "the monoclinic (P2₁/c) phase's energy over the polar phase's, in meV per formula unit", "methods_and_checks": ["DFT, from structures that the learned potential PET-MAD proposed. Each semilocal functional has its own relaxations, and any other method is a single point on those of r²SCAN+rVV10. The nearest checks against measurements follow, for r²SCAN+rVV10. The tetragonal phase's energy over the monoclinic's at 0 K, against the heats of that change in hot HfO2 and ZrO2: 28% too high on 2 values (mark 30%); the change is 98% off. This missed our marks. Whether the dopants with which one lab found a high remanent polarisation (Y, La, Sr, Ba, Nd, Sm and Er) favour polar over monoclinic HfO2, at 6.25%, more than those with a low one (Al, Ga, In, Mg, Co and Ni): 42 of 42 pairs go the right way. This met our marks. The order within either group wasn't tested. Which way HfO2's phases move with more Y, Sr, Ba, Mg or Ce, against experiment: 5 of 6 go the right way. This met our marks. The wrong one is Mg's."], "members": [{"member": "Hf0.5Zr0.5O2", "r²SCAN+rVV10": -27.9, "r²SCAN": -41.5, "PBEsol": -42.6, "LDA": -34.2, "HSE06": -51.6}, {"member": "HfO2", "r²SCAN+rVV10": -33.1, "r²SCAN": -46.9, "PBEsol": -46.9, "LDA": -40.1, "HSE06": -54.6}, {"member": "ZrO2", "r²SCAN+rVV10": -23.9, "r²SCAN": -37.3, "PBEsol": -38.9, "LDA": -30.0, "HSE06": -48.4}], "agreement": {"margin": 2.0, "all methods": {"on_each_member's_sign": {"agree": 3, "disagree": 0}, "on_each_pair's_order": {"agree": 3, "disagree": 0}}, "r²SCAN against r²SCAN+rVV10": {"on_each_member's_sign": {"agree": 3, "disagree": 0}, "on_each_pair's_order": {"agree": 3, "disagree": 0}, "mean_difference": -13.6, "mean_absolute_difference_as_percent_of_the_mean_size": 48.1, "mean_absolute_difference_in_changes_between_members_as_percent_of_their_mean_size": 4.3}, "PBEsol against r²SCAN+rVV10": {"on_each_member's_sign": {"agree": 3, "disagree": 0}, "on_each_pair's_order": {"agree": 3, "disagree": 0}, "mean_difference": -14.5, "mean_absolute_difference_as_percent_of_the_mean_size": 51.2, "mean_absolute_difference_in_changes_between_members_as_percent_of_their_mean_size": 13.0}, "LDA against r²SCAN+rVV10": {"on_each_member's_sign": {"agree": 3, "disagree": 0}, "on_each_pair's_order": {"agree": 3, "disagree": 0}, "mean_difference": -6.47, "mean_absolute_difference_as_percent_of_the_mean_size": 22.9, "mean_absolute_difference_in_changes_between_members_as_percent_of_their_mean_size": 9.8}, "HSE06 against r²SCAN+rVV10": {"on_each_member's_sign": {"agree": 3, "disagree": 0}, "on_each_pair's_order": {"agree": 3, "disagree": 0}, "mean_difference": -23.2, "mean_absolute_difference_as_percent_of_the_mean_size": 82.1, "mean_absolute_difference_in_changes_between_members_as_percent_of_their_mean_size": 32.6}}}, {"quantity": "the tetragonal (P4₂/nmc) phase's energy over the polar phase's, in meV per formula unit", "methods_and_checks": ["DFT, from structures that the learned potential PET-MAD proposed. Each semilocal functional has its own relaxations, and any other method is a single point on those of r²SCAN+rVV10. The nearest checks against measurements follow, for r²SCAN+rVV10. The tetragonal phase's energy over the monoclinic's at 0 K, against the heats of that change in hot HfO2 and ZrO2: 28% too high on 2 values (mark 30%); the change is 98% off. This missed our marks. Whether the dopants with which one lab found a high remanent polarisation (Y, La, Sr, Ba, Nd, Sm and Er) favour polar over monoclinic HfO2, at 6.25%, more than those with a low one (Al, Ga, In, Mg, Co and Ni): 42 of 42 pairs go the right way. This met our marks. The order within either group wasn't tested. Which way HfO2's phases move with more Y, Sr, Ba, Mg or Ce, against experiment: 5 of 6 go the right way. This met our marks. The wrong one is Mg's."], "members": [{"member": "Hf0.5Zr0.5O2", "r²SCAN+rVV10": -19.0, "r²SCAN": -17.0, "PBEsol": -13.0, "LDA": -16.9, "HSE06": -23.3}, {"member": "HfO2", "note": "Its own record lists a doubt. The cell that is listed as tetragonal is so only on average. It has distorted with the cell's own period, and only 58% of the Hf and Zr that could have eight bonds keep them. An undistorted tetragonal phase would lie higher.", "r²SCAN+rVV10": -4.6, "r²SCAN": -4.6, "PBEsol": -1.1, "LDA": -0.8, "HSE06": -14.8}, {"member": "ZrO2", "r²SCAN+rVV10": -33.9, "r²SCAN": -31.1, "PBEsol": -25.5, "LDA": -34.3, "HSE06": -32.8}], "agreement": {"margin": 2.0, "all methods": {"on_each_member's_sign": {"agree": 2, "disagree": 0, "too_close_to_tell": 1}, "on_each_pair's_order": {"agree": 3, "disagree": 0}}, "r²SCAN against r²SCAN+rVV10": {"on_each_member's_sign": {"agree": 3, "disagree": 0}, "on_each_pair's_order": {"agree": 3, "disagree": 0}, "mean_difference": 1.6, "mean_absolute_difference_as_percent_of_the_mean_size": 8.3, "mean_absolute_difference_in_changes_between_members_as_percent_of_their_mean_size": 9.6}, "PBEsol against r²SCAN+rVV10": {"on_each_member's_sign": {"agree": 2, "disagree": 0, "too_close_to_tell": 1}, "on_each_pair's_order": {"agree": 3, "disagree": 0}, "mean_difference": 5.97, "mean_absolute_difference_as_percent_of_the_mean_size": 31.1, "mean_absolute_difference_in_changes_between_members_as_percent_of_their_mean_size": 16.7}, "LDA against r²SCAN+rVV10": {"on_each_member's_sign": {"agree": 2, "disagree": 0, "too_close_to_tell": 1}, "on_each_pair's_order": {"agree": 3, "disagree": 0}, "mean_difference": 1.83, "mean_absolute_difference_as_percent_of_the_mean_size": 11.0, "mean_absolute_difference_in_changes_between_members_as_percent_of_their_mean_size": 14.3}, "HSE06 against r²SCAN+rVV10": {"on_each_member's_sign": {"agree": 3, "disagree": 0}, "on_each_pair's_order": {"agree": 3, "disagree": 0}, "mean_difference": -4.47, "mean_absolute_difference_as_percent_of_the_mean_size": 27.1, "mean_absolute_difference_in_changes_between_members_as_percent_of_their_mean_size": 38.6}}}, {"quantity": "the polar phase's gap, in eV", "methods_and_checks": ["DFT, from structures that the learned potential PET-MAD proposed. Each semilocal functional has its own relaxations, and any other method is a single point on those of r²SCAN+rVV10. The gap counts a defect's level. The nearest checks against measurements follow. The HSE06 gap, against a film of Hf0.5Zr0.5O2: 6% too high on 1 value (mark 10%). This met our marks."], "members": [{"member": "Hf0.5Zr0.5O2", "r²SCAN+rVV10": 1.92, "r²SCAN": 1.97, "PBEsol": 1.72, "LDA": 1.66, "HSE06": 3.05}, {"member": "HfO2", "r²SCAN+rVV10": 1.86, "r²SCAN": 1.9, "PBEsol": 1.67, "LDA": 1.63, "HSE06": 2.98}, {"member": "ZrO2", "r²SCAN+rVV10": 2.02, "r²SCAN": 2.08, "PBEsol": 1.8, "LDA": 1.75, "HSE06": 3.18}], "agreement": {"margin": 0.03, "all methods": {"on_each_member's_sign": {"agree": 3, "disagree": 0}, "on_each_pair's_order": {"agree": 2, "disagree": 0, "too_close_to_tell": 1}}, "r²SCAN against r²SCAN+rVV10": {"on_each_member's_sign": {"agree": 3, "disagree": 0}, "on_each_pair's_order": {"agree": 3, "disagree": 0}, "mean_difference": 0.05, "mean_absolute_difference_as_percent_of_the_mean_size": 2.6, "mean_absolute_difference_in_changes_between_members_as_percent_of_their_mean_size": 12.5}, "PBEsol against r²SCAN+rVV10": {"on_each_member's_sign": {"agree": 3, "disagree": 0}, "on_each_pair's_order": {"agree": 3, "disagree": 0}, "mean_difference": -0.203, "mean_absolute_difference_as_percent_of_the_mean_size": 10.5, "mean_absolute_difference_in_changes_between_members_as_percent_of_their_mean_size": 18.7}, "LDA against r²SCAN+rVV10": {"on_each_member's_sign": {"agree": 3, "disagree": 0}, "on_each_pair's_order": {"agree": 2, "disagree": 0, "too_close_to_tell": 1}, "mean_difference": -0.253, "mean_absolute_difference_as_percent_of_the_mean_size": 13.1, "mean_absolute_difference_in_changes_between_members_as_percent_of_their_mean_size": 25.0}, "HSE06 against r²SCAN+rVV10": {"on_each_member's_sign": {"agree": 3, "disagree": 0}, "on_each_pair's_order": {"agree": 3, "disagree": 0}, "mean_difference": 1.14, "mean_absolute_difference_as_percent_of_the_mean_size": 58.8, "mean_absolute_difference_in_changes_between_members_as_percent_of_their_mean_size": 25.0}}}, {"quantity": "the barrier to uniform reversal by the tetragonal structure, in meV per formula unit", "methods_and_checks": ["DFT, from structures that the learned potential PET-MAD proposed. Each semilocal functional has its own relaxations, and any other method is a single point on those of r²SCAN+rVV10. A barrier is its top over the starting state, so it leaves out the larger climb from any lower structure on the way. Barriers have no measured values. The nearest checks against measurements follow, for r²SCAN+rVV10. The steepest slope of a uniform reversal's energy against its polarisation, on the route where it's least, against the coercive fields along c of (111) HfO2 films with Ce, Y or Zr: 7.7 times as large on 5 values (mark 50%). This missed our marks. Films switch by nuclei and moving walls."], "members": [{"member": "Hf0.5Zr0.5O2", "r²SCAN+rVV10": 37.1, "r²SCAN": 38.9, "PBEsol": 39.4, "LDA": 37.5, "HSE06": 35.3}, {"member": "HfO2", "r²SCAN+rVV10": 54.2, "r²SCAN": 55.3, "PBEsol": 54.8, "LDA": 53.9, "HSE06": 49.0}, {"member": "ZrO2", "note": "Its own record lists a doubt. In r²SCAN the band by the tetragonal structure settled on another way than in r²SCAN+rVV10, so its top (24.5 meV per formula unit) isn't counted as this route's barrier.", "r²SCAN+rVV10": 20.1, "PBEsol": 23.4, "LDA": 17.1, "HSE06": 25.1}], "agreement": {"margin": 2.0, "all methods": {"on_each_member's_sign": {"agree": 3, "disagree": 0}, "on_each_pair's_order": {"agree": 3, "disagree": 0}}, "PBEsol against r²SCAN+rVV10": {"on_each_member's_sign": {"agree": 3, "disagree": 0}, "on_each_pair's_order": {"agree": 3, "disagree": 0}, "mean_difference": 2.07, "mean_absolute_difference_as_percent_of_the_mean_size": 5.6, "mean_absolute_difference_in_changes_between_members_as_percent_of_their_mean_size": 7.9}, "LDA against r²SCAN+rVV10": {"on_each_member's_sign": {"agree": 3, "disagree": 0}, "on_each_pair's_order": {"agree": 3, "disagree": 0}, "mean_difference": -0.967, "mean_absolute_difference_as_percent_of_the_mean_size": 3.3, "mean_absolute_difference_in_changes_between_members_as_percent_of_their_mean_size": 10.0}, "HSE06 against r²SCAN+rVV10": {"on_each_member's_sign": {"agree": 3, "disagree": 0}, "on_each_pair's_order": {"agree": 3, "disagree": 0}, "mean_difference": -0.667, "mean_absolute_difference_as_percent_of_the_mean_size": 10.8, "mean_absolute_difference_in_changes_between_members_as_percent_of_their_mean_size": 29.9}, "r²SCAN against r²SCAN+rVV10": {"on_each_member's_sign": {"agree": 2, "disagree": 0}, "on_each_pair's_order": {"agree": 1, "disagree": 0}, "mean_difference": 1.45, "mean_absolute_difference_as_percent_of_the_mean_size": 3.2, "mean_absolute_difference_in_changes_between_members_as_percent_of_their_mean_size": 4.1}}}, {"quantity": "the barrier to uniform reversal across the cation planes, in meV per formula unit", "methods_and_checks": ["DFT, from structures that the learned potential PET-MAD proposed. Each semilocal functional has its own relaxations, and any other method is a single point on those of r²SCAN+rVV10. A barrier is its top over the starting state, so it leaves out the larger climb from any lower structure on the way. Barriers have no measured values. The nearest checks against measurements follow, for r²SCAN+rVV10. The steepest slope of a uniform reversal's energy against its polarisation, on the route where it's least, against the coercive fields along c of (111) HfO2 films with Ce, Y or Zr: 7.7 times as large on 5 values (mark 50%). This missed our marks. Films switch by nuclei and moving walls."], "members": [{"member": "Hf0.5Zr0.5O2", "r²SCAN+rVV10": 113.2, "r²SCAN": 131.9, "PBEsol": 114.2, "LDA": 102.2, "HSE06": 151.8}, {"member": "HfO2", "r²SCAN+rVV10": 125.6, "r²SCAN": 143.6, "PBEsol": 126.1, "LDA": 114.7, "HSE06": 161.6}, {"member": "ZrO2", "r²SCAN+rVV10": 102.9, "r²SCAN": 122.2, "PBEsol": 104.7, "LDA": 91.2, "HSE06": 143.9}], "agreement": {"margin": 2.0, "all methods": {"on_each_member's_sign": {"agree": 3, "disagree": 0}, "on_each_pair's_order": {"agree": 3, "disagree": 0}}, "r²SCAN against r²SCAN+rVV10": {"on_each_member's_sign": {"agree": 3, "disagree": 0}, "on_each_pair's_order": {"agree": 3, "disagree": 0}, "mean_difference": 18.7, "mean_absolute_difference_as_percent_of_the_mean_size": 16.4, "mean_absolute_difference_in_changes_between_members_as_percent_of_their_mean_size": 5.7}, "PBEsol against r²SCAN+rVV10": {"on_each_member's_sign": {"agree": 3, "disagree": 0}, "on_each_pair's_order": {"agree": 3, "disagree": 0}, "mean_difference": 1.1, "mean_absolute_difference_as_percent_of_the_mean_size": 1.0, "mean_absolute_difference_in_changes_between_members_as_percent_of_their_mean_size": 5.7}, "LDA against r²SCAN+rVV10": {"on_each_member's_sign": {"agree": 3, "disagree": 0}, "on_each_pair's_order": {"agree": 3, "disagree": 0}, "mean_difference": -11.2, "mean_absolute_difference_as_percent_of_the_mean_size": 9.8, "mean_absolute_difference_in_changes_between_members_as_percent_of_their_mean_size": 3.5}, "HSE06 against r²SCAN+rVV10": {"on_each_member's_sign": {"agree": 3, "disagree": 0}, "on_each_pair's_order": {"agree": 3, "disagree": 0}, "mean_difference": 38.5, "mean_absolute_difference_as_percent_of_the_mean_size": 33.8, "mean_absolute_difference_in_changes_between_members_as_percent_of_their_mean_size": 22.0}}}, {"quantity": "the barrier on the lowest free path found, in meV per formula unit", "methods_and_checks": ["DFT, from structures that the learned potential PET-MAD proposed. Each semilocal functional has its own relaxations, and any other method is a single point on those of r²SCAN+rVV10. A barrier is its top over the starting state, so it leaves out the larger climb from any lower structure on the way. On a free path the rows of atoms needn't reverse in step, so its barrier depends on the cell's size. The main method is r²SCAN+rVV10. The other methods have only the saddle that is highest in the main one. Barriers have no measured values. The nearest checks against measurements follow, for r²SCAN+rVV10. The steepest slope of a uniform reversal's energy against its polarisation, on the route where it's least, against the coercive fields along c of (111) HfO2 films with Ce, Y or Zr: 7.7 times as large on 5 values (mark 50%). This missed our marks. Films switch by nuclei and moving walls."], "members": [{"member": "Hf0.5Zr0.5O2", "note": "Not every route had a reversed state to search towards. Its own record lists a doubt. On the free path HSE06 has only a point at the r²SCAN+rVV10 top, and is much lower there. Its own top may lie elsewhere on that path and be higher.", "r²SCAN+rVV10": 12.9, "r²SCAN": 11.3, "PBEsol": 15.4, "LDA": 15.8, "HSE06": 7.6}, {"member": "HfO2", "note": "Not every route had a reversed state to search towards. Its own record lists a doubt. On the free path HSE06 has only a point at the r²SCAN+rVV10 top, and is much lower there. Its own top may lie elsewhere on that path and be higher.", "r²SCAN+rVV10": 26.7, "r²SCAN": 23.5, "PBEsol": 27.3, "LDA": 30.1, "HSE06": 16.2}, {"member": "ZrO2", "note": "Not every route had a reversed state to search towards. Its own record lists a doubt. On the free path HSE06 has only a point at the r²SCAN+rVV10 top, and is much lower there. Its own top may lie elsewhere on that path and be higher.", "r²SCAN+rVV10": 7.0, "r²SCAN": 5.9, "PBEsol": 9.7, "LDA": 9.0, "HSE06": 4.4}], "agreement": {"margin": 2.0, "all methods": {"on_each_member's_sign": {"agree": 3, "disagree": 0}, "on_each_pair's_order": {"agree": 3, "disagree": 0}}, "r²SCAN against r²SCAN+rVV10": {"on_each_member's_sign": {"agree": 3, "disagree": 0}, "on_each_pair's_order": {"agree": 3, "disagree": 0}, "mean_difference": -1.97, "mean_absolute_difference_as_percent_of_the_mean_size": 12.7, "mean_absolute_difference_in_changes_between_members_as_percent_of_their_mean_size": 10.7}, "PBEsol against r²SCAN+rVV10": {"on_each_member's_sign": {"agree": 3, "disagree": 0}, "on_each_pair's_order": {"agree": 3, "disagree": 0}, "mean_difference": 1.93, "mean_absolute_difference_as_percent_of_the_mean_size": 12.4, "mean_absolute_difference_in_changes_between_members_as_percent_of_their_mean_size": 10.7}, "LDA against r²SCAN+rVV10": {"on_each_member's_sign": {"agree": 3, "disagree": 0}, "on_each_pair's_order": {"agree": 3, "disagree": 0}, "mean_difference": 2.77, "mean_absolute_difference_as_percent_of_the_mean_size": 17.8, "mean_absolute_difference_in_changes_between_members_as_percent_of_their_mean_size": 7.1}, "HSE06 against r²SCAN+rVV10": {"on_each_member's_sign": {"agree": 3, "disagree": 0}, "on_each_pair's_order": {"agree": 3, "disagree": 0}, "mean_difference": -6.13, "mean_absolute_difference_as_percent_of_the_mean_size": 39.5, "mean_absolute_difference_in_changes_between_members_as_percent_of_their_mean_size": 40.1}}}, {"quantity": "the polarisation that reverses by the tetragonal structure, in μC/cm²", "methods_and_checks": ["DFT, from structures that the learned potential PET-MAD proposed. Each semilocal functional has its own relaxations, and any other method is a single point on those of r²SCAN+rVV10. The nearest checks against measurements follow, for r²SCAN+rVV10. The polarisation by the tetragonal route, against spontaneous ones inferred from Y-doped HfO2 films: 12% off on 3 values (mark 20%). This met our marks. That polarisation, against √3 times the remanent one of (111) HfO2 films with Ce, Y or Zr: 2.1 times as large on 5 values (mark 20%); the changes are 46% off; 2 of 2 go the right way. This missed our marks. A remanent value counts only the part of a film that is polar and switches."], "members": [{"member": "Hf0.5Zr0.5O2", "r²SCAN+rVV10": 44.0, "r²SCAN": 41.6, "PBEsol": 44.6, "LDA": 49.9}, {"member": "HfO2", "r²SCAN+rVV10": 45.3, "r²SCAN": 42.9, "PBEsol": 45.9, "LDA": 49.4}, {"member": "ZrO2", "r²SCAN+rVV10": 42.8, "r²SCAN": 40.7, "PBEsol": 43.9, "LDA": 47.3}], "agreement": {"margin": 0.3, "all methods": {"on_each_member's_sign": {"agree": 3, "disagree": 0}, "on_each_pair's_order": {"agree": 2, "disagree": 1}}, "r²SCAN against r²SCAN+rVV10": {"on_each_member's_sign": {"agree": 3, "disagree": 0}, "on_each_pair's_order": {"agree": 3, "disagree": 0}, "mean_difference": -2.3, "mean_absolute_difference_as_percent_of_the_mean_size": 5.2, "mean_absolute_difference_in_changes_between_members_as_percent_of_their_mean_size": 12.0}, "PBEsol against r²SCAN+rVV10": {"on_each_member's_sign": {"agree": 3, "disagree": 0}, "on_each_pair's_order": {"agree": 3, "disagree": 0}, "mean_difference": 0.767, "mean_absolute_difference_as_percent_of_the_mean_size": 1.7, "mean_absolute_difference_in_changes_between_members_as_percent_of_their_mean_size": 20.0}, "LDA against r²SCAN+rVV10": {"on_each_member's_sign": {"agree": 3, "disagree": 0}, "on_each_pair's_order": {"agree": 2, "disagree": 1}, "mean_difference": 4.83, "mean_absolute_difference_as_percent_of_the_mean_size": 11.0, "mean_absolute_difference_in_changes_between_members_as_percent_of_their_mean_size": 72.0}}}, {"quantity": "the polarisation that reverses across the cation planes, in μC/cm²", "methods_and_checks": ["DFT, from structures that the learned potential PET-MAD proposed. Each semilocal functional has its own relaxations, and any other method is a single point on those of r²SCAN+rVV10. The nearest checks against measurements follow, for r²SCAN+rVV10. The polarisation by the tetragonal route, against spontaneous ones inferred from Y-doped HfO2 films: 12% off on 3 values (mark 20%). This met our marks. That polarisation, against √3 times the remanent one of (111) HfO2 films with Ce, Y or Zr: 2.1 times as large on 5 values (mark 20%); the changes are 46% off; 2 of 2 go the right way. This missed our marks. A remanent value counts only the part of a film that is polar and switches."], "members": [{"member": "Hf0.5Zr0.5O2", "r²SCAN+rVV10": 76.7, "r²SCAN": 78.4, "PBEsol": 76.3, "LDA": 71.8}, {"member": "HfO2", "r²SCAN+rVV10": 77.0, "r²SCAN": 78.6, "PBEsol": 76.6, "LDA": 75.7}, {"member": "ZrO2", "r²SCAN+rVV10": 77.8, "r²SCAN": 79.1, "PBEsol": 77.2, "LDA": 76.2}], "agreement": {"margin": 0.3, "all methods": {"on_each_member's_sign": {"agree": 3, "disagree": 0}, "on_each_pair's_order": {"agree": 2, "disagree": 0, "too_close_to_tell": 1}}, "r²SCAN against r²SCAN+rVV10": {"on_each_member's_sign": {"agree": 3, "disagree": 0}, "on_each_pair's_order": {"agree": 2, "disagree": 0, "too_close_to_tell": 1}, "mean_difference": 1.53, "mean_absolute_difference_as_percent_of_the_mean_size": 2.0, "mean_absolute_difference_in_changes_between_members_as_percent_of_their_mean_size": 36.4}, "PBEsol against r²SCAN+rVV10": {"on_each_member's_sign": {"agree": 3, "disagree": 0}, "on_each_pair's_order": {"agree": 2, "disagree": 0, "too_close_to_tell": 1}, "mean_difference": -0.467, "mean_absolute_difference_as_percent_of_the_mean_size": 0.6, "mean_absolute_difference_in_changes_between_members_as_percent_of_their_mean_size": 18.2}, "LDA against r²SCAN+rVV10": {"on_each_member's_sign": {"agree": 3, "disagree": 0}, "on_each_pair's_order": {"agree": 2, "disagree": 0, "too_close_to_tell": 1}, "mean_difference": -2.6, "mean_absolute_difference_as_percent_of_the_mean_size": 3.4, "mean_absolute_difference_in_changes_between_members_as_percent_of_their_mean_size": 327.3}}}]}